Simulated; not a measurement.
{"formula": "CsRbMgSn", "space_group": "Amm2", "property": "orbital make-up of the electronic states", "method": {"name": "r²SCAN, with Löwdin's projections of the states", "program": "our DFT code", "known_error": "In our tests on 61 crystals, our DFT code and VASP agreed within 0.05 eV on a centre and 1 point on a share nine times in ten, but another choice of orbitals often changes a share by 10 to 60% of itself, and typically moves a centre by 0.1 eV, or by 0.3 for an early metal's d and 0.7 for a metal's p."}, "notes": ["Our DFT code projects the states on free atoms' orbitals, made orthogonal by Löwdin's method, and our own script averages over energy, so counts and shares are approximate.", "A shell's centre is the mean energy of the middle 80% of its filled states, over all its element's atoms, and its marks are the means around their 10% and 90% points. Its count includes its share of the bonds, so a formally empty shell has one too.", "Energies are from the valence-band top, and states are counted down to −17 eV. A shell may have gaps between its marks, so its centre is a mean and needn't be a level. Weight in a distant band can pull a mark far out, and the centre too.", "The shares of the highest filled and the lowest empty state are means over any states that are degenerate with them. Those within 0.3 eV can differ, since a flatter band nearby can outweigh that state.", "The empty d shell of Cs isn't projected on, so the other atoms' shares take in part of that weight.", "These states are calculated without spin–orbit coupling, which would split Cs 5p, Rb 4p and Sn 5p."], "caution": "Some of these results are doubtful; see the notes after them.", "values": {"filled_shells": {"Cs 5p": {"electrons_per_atom": 6.0, "centre_eV": -9.93, "lower_mark_eV": -10.2, "upper_mark_eV": -9.6}, "Rb 4p": {"electrons_per_atom": 6.0, "centre_eV": -12.7, "lower_mark_eV": -12.8, "upper_mark_eV": -12.5}, "Sn 5s": {"electrons_per_atom": 1.8, "centre_eV": -6.34, "lower_mark_eV": -6.6, "upper_mark_eV": -4.0}, "Sn 5p": {"electrons_per_atom": 4.1, "centre_eV": -0.73, "lower_mark_eV": -2.2, "upper_mark_eV": -0.1}}, "shares_within_0.3_eV_of_the_valence_band_top_percent": {"Sn 5p": 83, "the rest": 17}, "shares_within_0.3_eV_of_the_conduction_band_bottom_percent": {"Sn 5p": 18, "Sn 5s": 3, "the rest": 79}, "shares_of_the_highest_filled_state_percent": {"Sn 5p": 88, "the rest": 12}, "shares_of_the_lowest_empty_state_percent": {"Sn 5p": 14, "Sn 5s": 13, "the rest": 74}}, "structure": {"cell": {"a": 6.806, "b": 11.872, "c": 9.083}, "sites": [["Cs", "4d", 0, 0.168, 0], ["Rb", "4e", 0.5, 0.1688, 0.2728], ["Mg", "4c", 0.2495, 0, 0.631], ["Sn", "2a", 0, 0, 0.3883], ["Sn", "2b", 0.5, 0, 0.8739]], "relaxed_in": "r²SCAN", "starting_structure": "a calculated one from the Open Quantum Materials Database"}, "ground_state": {"method": "r²SCAN", "program": "our DFT code", "energy_above_hull_meV_per_atom": 6, "magnetic_order": "none"}, "notes_on_the_results": {"notes": ["The highest energy at which Cs 5p holds most of the states is −9.62 eV, and the next band begins 2.80 eV above that. The highest energy at which Rb 4p holds most of the states is −12.52 eV, and the next band begins 2.30 eV above that.", "The rest of the states lies in shells that aren't named, such as most elements' outer s, or in no orbital, as between the atoms. At the conduction-band bottom it is so large that the named shells are a poor description. Most metals' empty p shells aren't projected on, so their neighbours' counts and shares take in part of that weight.", "The remaining notes are on the crystal's structure and ground state.", "In r²SCAN, a gap as narrow as this crystal's is often half the real one, or less."]}, "run_times": {"this_property": ["Our DFT code, r²SCAN single point with density of states (8 atoms, 80 k-points, 8×8×8 k-mesh for the density of states): 49 s on 16 vCPUs (Intel Xeon)."]}}